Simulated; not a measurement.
{"formula": "SrPbBi2TiNb2O12", "space_group": "I4mm", "property": "effective masses", "method": {"name": "r²SCAN without spin–orbit coupling or phonons, as the bare bands' conductivity masses, averaged over each edge's carriers at 300 K", "program": "The DFT code and BoltzTraP2 26.3.1", "known_error": "In our tests against HSE06 with spin–orbit coupling, r²SCAN's mean masses were 8% off for the electrons of 12 semiconductors and 13% off for the holes of nine, which were mostly too light."}, "notes": ["A carrier's mass is the harmonic mean over directions.", "The distance to the next band is the least at one k-point, among the states within 0.1 eV of the edge.", "Spin–orbit coupling on its heavy atoms can change the masses markedly.", "Values are capped at 50 mₑ. A heavier mass is only rough, and the interpolation's noise can make it far too light.", "Coordinates of k are in the reciprocal axes of the conventional cell.", "The remaining notes are on the crystal's structure and ground state.", "The gap in r²SCAN is typically 20 to 30% too narrow, by our tests."], "structure": {"cell": {"a": 3.912, "c": 32.517}, "sites": [["Sr", "2a", 0, 0, -0.0001], ["Pb", "2a", 0, 0, 0.1178], ["Bi", "2a", 0, 0, 0.2715], ["Bi", "2a", 0, 0, 0.8464], ["Ti", "2a", 0, 0, 0.559], ["Nb", "2a", 0, 0, 0.433], ["Nb", "2a", 0, 0, 0.687], ["O", "2a", 0, 0, 0.3758], ["O", "2a", 0, 0, 0.4993], ["O", "2a", 0, 0, 0.6199], ["O", "2a", 0, 0, 0.7446], ["O", "4b", 0, 0.5, 0.0585], ["O", "4b", 0, 0.5, 0.1812], ["O", "4b", 0, 0.5, 0.3094], ["O", "4b", 0, 0.5, 0.4404]], "relaxed_in": "r²SCAN", "starting_structure": "a calculated one from the Materials Project"}, "values": {"electron_mass_mₑ": 0.48, "electron_masses_by_direction_mₑ": {"in the ab plane": 0.32, "along c": "over 50"}, "electron_density_of_states_mass_mₑ": 0.89, "effective_density_of_conduction_states_at_300_K_per_cm3": 2.1e+19, "conduction_bottom_at": "zone-boundary point k = (0, 0, 1)", "distance_to_the_next_conduction_band_eV": 0.16, "hole_mass_mₑ": 1.0, "hole_masses_by_direction_mₑ": {"in the ab plane": 0.68, "along c": "over 50"}, "hole_density_of_states_mass_mₑ": 2.3, "effective_density_of_valence_states_at_300_K_per_cm3": 8.6e+19, "valence_top_at": "zone-boundary point k = (0.5, 0, 0.5)", "distance_to_the_next_valence_band_eV": 0.35}, "ground_state": {"method": "r²SCAN", "program": "dft", "energy_above_hull_meV_per_atom": 25, "magnetic_order": "none"}, "notes_on_the_results": {"notes": ["Electrons, whose edge lies at the zone-boundary point k = (0, 0, 1): 0.32 mₑ in the ab plane and over 100000 along c, with a harmonic mean of 0.48. Their density-of-states mass, with all bands and valleys, is 0.89 mₑ. At the edge's own wavevector, the next band lies 0.16 eV higher. Among the states within 0.1 eV of the edge, that vertical distance is no smaller.", "Holes, whose edge lies at the zone-boundary point k = (0.5, 0, 0.5): 0.68 mₑ in the ab plane and 62000 along c, with a harmonic mean of 1.02. Their density-of-states mass, with all bands and valleys, is 2.28 mₑ. At the edge's own wavevector, the next band lies 0.42 eV lower. Among the states within 0.1 eV of the edge, that vertical distance falls to about 0.35 eV."]}, "run_times": {"this_property": ["r²SCAN single point with band energies, 2 runs (19 atoms, 49 k-points): 18 s (bands at 2 k-points) and 45 s (bands at 35 k-points) on 4 vCPUs (Intel Xeon).", "r²SCAN single point with band energies, 5 runs (19 atoms, 49 k-points): from 14 s (bands at 125 k-points) to 79 s (bands at 320 k-points) on 16 vCPUs, summing to 3.9 min.", "BoltzTraP2, band interpolation and Boltzmann transport (19 atoms, 5 bands, 344 irreducible k-points): 10 s on 4 vCPUs (AMD EPYC).", "Together these used 66 vCPU-minutes."]}}